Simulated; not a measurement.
{"formula": "K2Ac2Ti3O10", "space_group": "I4/mmm", "property": "refractive index and optical absorption", "method": {"name": "r²SCAN by independent particles, moved to HSE06's gap, without excitons, local fields, phonons or spin–orbit coupling", "program": "dft", "known_error": "In our tests on 54 crystals with direct gaps over 1.2 eV, it missed the refractive index measured below the gap by 3% on average, while Abbe numbers were about a quarter too high, and absorption near the edge was often only half the measured."}, "notes": ["The onsets share the error of HSE06's gap. In our tests on 25 oxides of early transition metals to which it gave 2 to 4 eV, HSE06 missed the measured gap, mostly an edge of absorption, by 0.4 eV on average, and was usually too wide.", "The remaining notes are on the crystal's structure and ground state.", "The gap in r²SCAN is typically 20 to 30% too narrow, by our tests."], "caution": "Some of these results are doubtful; see the notes after them.", "values": {"refractive_index_at_long_wavelengths": 2.08, "electronic_permittivity": 4.31, "refractive_index_at_589_nm": 2.13, "refractive_index_at_589_nm_by_polarisation": {"across c": 2.12, "along c": 2.16}, "birefringence_at_long_wavelengths": 0.048, "birefringence_at_589_nm": 0.045, "abbe_number": 27, "onset_of_direct_absorption_at_1_per_μm_eV": 4.2, "onset_above_band_gap_eV": 0.67, "onset_of_direct_absorption_at_10_per_μm_eV": 4.66, "direct_absorption_at_589_nm_per_μm": 0, "efficiency_of_an_ideal_solar_cell_0.5_μm_thick_by_direct_absorption_percent": 0.2}, "structure": {"cell": {"a": 3.917, "c": 30.072}, "sites": [["K", "4e", 0, 0, 0.2922], ["Ac", "4e", 0, 0, 0.4279], ["Ti", "2a", 0, 0, 0], ["Ti", "4e", 0, 0, 0.1432], ["O", "4c", 0, 0.5, 0], ["O", "4e", 0, 0, 0.0642], ["O", "4e", 0, 0, 0.2008], ["O", "8g", 0, 0.5, 0.1302]], "relaxed_in": "r²SCAN", "starting_structure": "a guess, made by putting other elements into another crystal's structure, and relaxing or resizing it with learned potentials"}, "ground_state": {"method": "r²SCAN", "program": "dft", "energy_above_hull_meV_per_atom": 0, "magnetic_order": "none"}, "notes_on_the_results": {"notes": ["Every transition is moved up by 1.08 eV, which makes the least direct gap 3.59 eV, as in HSE06. The band gap in HSE06 is 3.53 eV, and without phonons nothing is absorbed between the two.", "The transition across r²SCAN's least direct gap, at Γ, is weak: its Kane energy 2|p|²/m is 0.14 eV, as a mean over polarisations (0.20 across c and 0.00 along c). That is summed over the 2 transitions within about 0.03 eV of the lowest. The first transition at that point whose mean Kane energy is 1 eV or more lies 0.62 eV higher.", "Direct absorption that is under 1 per μm, but can still matter in a thick piece, begins at the least direct gap of 3.59 eV.", "Some polarisation reaches 1 per μm at 4.19 eV, and at 4.64 eV all of them do, a spread of 0.46 eV. By axis, it is first reached at 4.19 eV across c and 4.64 eV along c.", "Up to 11 eV, the mean ε₂, smoothed by 0.1 eV, has peaks of 5.9 at 6.1 eV, 4.5 at 7.6 eV and 4.9 at 9.7 eV.", "Spin–orbit coupling, which is left out, narrows the least direct gap by 0.12 eV, and may move the onsets by as much."]}, "run_times": {"this_property": ["HSE06 single point with band energies (17 atoms, 49 k-points, bands at 5 k-points): 33 s on 32 vCPUs (Intel Xeon).", "r²SCAN single point with independent-particle optics, 2 runs (17 atoms, 81 k-points): 35 s (1 k-point for the optics, 66 empty bands) and 8.8 min (90 empty bands, k·p interpolation between the k-points) on 4 vCPUs (Intel Xeon).", "Together these used 55 vCPU-minutes."]}}